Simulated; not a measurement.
{"formula": "OsAl2", "space_group": "I4/mmm", "property": "relaxed structure and ground state", "method": {"name": "RPBE", "program": "dft", "in_general": "The crystal is relaxed with density functional theory in a plane-wave PAW code, using RPBE, a GGA functional, with spin. DFT starts from a learned potential's guess (PET-MAD or PET-OMat) where that lies near the starting structure, and from the starting structure too where the guess goes far. A few collinear magnetic orders are tried wherever a moment survives, and the relaxation keeps the starting symmetry unless such an order lowers it. All this is at 0 K, for perfectly ordered crystals, without zero-point energy, spin–orbit coupling, a Hubbard U or long-range dispersion forces."}, "structure": {"cell": {"a": 3.199, "c": 8.387}, "sites": [["Os", "2a", 0, 0, 0], ["Al", "4e", 0, 0, 0.3384]], "relaxed_in": "RPBE", "starting_structure": "a calculated one from the Materials Project", "before_relaxation": {"space_group": "I4/mmm", "cell": {"a": 3.155, "c": 8.303}, "sites": [["Os", "2a", 0, 0, 0], ["Al", "4e", 0, 0, 0.3387]]}}, "values": {"volume_Å3_per_atom": 14.31, "density_g_per_cm3": 9.45, "formation_energy_eV_per_atom": -0.534, "band_gap_eV": 0.3, "least_direct_gap_eV": 1.2, "magnetic_order": "none"}, "notes_on_the_results": {"notes": ["Relaxed OsAl₂: space group I4/mmm, 3 atoms in the primitive cell, 14.31 Å³ per atom, 9.45 g/cm³", "Neighbours: Os has 10 Al (8 at 2.64 and 2 at 2.84 Å). Al has 5 Os (4 at 2.64 and 1 at 2.84 Å) and 5 Al (4 at 2.70 and 1 at 2.71 Å). The shortest Os–Os distance is 3.20 Å.", "Formation energy: −0.534 eV per atom, from hcp Os (space group P6_3/mmc) and fcc Al (space group Fm-3m).", "Magnetism: no moments survive from a start with parallel spins.", "Band gap (RPBE): 0.30 eV, indirect, from a point near k = (0.22, 0.22, 0) to a point near k = (0.32, 0.32, 1). The least direct gap is 1.20 eV, at a point near k = (0.5, 0.37, 0.49). Here k is in the reciprocal axes of the conventional cell."]}, "run_times": {"this_calculation": ["RPBE single point, 3 runs (3 atoms): from 6 s (200 k-points, spin-polarised) to 7 s (864 k-points) on 4 vCPUs (Intel Xeon), summing to 19 s.", "RPBE relaxation (3 atoms, 512 k-points, 6 steps): 7 s on 4 vCPUs (Intel Xeon).", "RPBE single point with band energies, 3 runs (3 atoms, 512 k-points): from 4 s (bands at 51 k-points) to 6 s (bands at 286 k-points) on 4 vCPUs (Intel Xeon), summing to 15 s.", "Together these used 2.7 vCPU-minutes."]}}